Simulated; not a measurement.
{"formula": "Y6P5Te", "space_group": "C2/m", "property": "orbital make-up of the electronic states", "method": {"name": "r²SCAN, with Löwdin's projections of the states", "program": "our DFT code", "known_error": "In our tests on 61 crystals, our DFT code and VASP agreed within 0.05 eV on a centre and 1 point on a share nine times in ten, but another choice of orbitals often changes a share by 10 to 60% of itself, and typically moves a centre by 0.1 eV, or by 0.3 for an early metal's d and 0.7 for a metal's p."}, "notes": ["Our DFT code projects the states on free atoms' orbitals, made orthogonal by Löwdin's method, and our own script averages over energy, so counts and shares are approximate.", "A shell's centre is the mean energy of the middle 80% of its filled states, over all its element's atoms, and its marks are the means around their 10% and 90% points. Its count includes its share of the bonds, so a formally empty shell has one too.", "Energies are from the Fermi level, and states are counted down to −17 eV. A shell may have gaps between its marks, so its centre is a mean and needn't be a level. Weight in a distant band can pull a mark far out, and the centre too.", "Densities of states are of both spins, and are converged to about 5%, except beside narrow peaks and in dips. Those at the Fermi level are averaged over about 0.1 eV, so beside a steep edge they take in its tail.", "The rest of the states lies in shells that aren't named, such as most elements' outer s, or in no orbital, as between the atoms. Most metals' empty p shells aren't projected on, so their neighbours' counts and shares take in part of that weight.", "The d shell of Y is wide enough to take in part of the neighbours' states, so its weight in the filled states and at the Fermi level can be too high.", "These states are calculated without spin–orbit coupling, which would split Te 5p."], "structure": {"cell": {"a": 7.066, "b": 12.216, "c": 7.054, "beta": 109.6}, "sites": [["Y", "4i", 0.2348, 0, 0.7598], ["Y", "8j", 0.2369, 0.1763, 0.2405], ["P", "2a", 0, 0, 0], ["P", "4g", 0, 0.338, 0], ["P", "4h", 0, 0.1671, 0.5], ["Te", "2d", 0, 0.5, 0.5]], "relaxed_in": "r²SCAN", "starting_structure": "a calculated one from the Alexandria database"}, "values": {"filled_shells": {"Y 4d": {"electrons_per_atom": 2.0, "centre_eV": null, "lower_mark_eV": null, "upper_mark_eV": -1.5}, "P 3p": {"electrons_per_atom": 4.0, "centre_eV": -2.88, "lower_mark_eV": -4.2, "upper_mark_eV": -1.9}, "Te 5s": {"electrons_per_atom": 1.6, "centre_eV": -12.41, "lower_mark_eV": -12.5, "upper_mark_eV": -11.5}, "Te 5p": {"electrons_per_atom": 4.5, "centre_eV": -3.97, "lower_mark_eV": -4.9, "upper_mark_eV": -2.2}}, "states_at_the_fermi_level_per_eV_per_atom": 0.17, "mean_states_per_eV_per_atom_in_ranges_from_the_fermi_level": {"−1.5 to 0 eV": 0.091, "−0.3 to 0 eV": 0.14, "0 to 0.3 eV": 0.21, "0 to 1.5 eV": 0.34}, "shares_at_the_fermi_level_percent": {"Y 4d": 80, "P 3p": 13, "Te 5p": 2, "the rest": 5}, "states_at_the_fermi_level_per_eV_per_atom_of_its_element": {"Y 4d": 0.27, "P 3p": 0.05, "Te 5s": 0.001, "Te 5p": 0.049}}, "ground_state": {"method": "r²SCAN", "program": "our DFT code", "energy_above_hull_meV_per_atom": 14, "magnetic_order": "none"}, "notes_on_the_results": {"notes": ["Part of Y 4d lies far down, among the s bands, which pull its lower mark down to −9.3 eV, and can pull its centre too, which comes out at −3.52 eV, so neither is given as a value.", "Within 1.5 eV of the Fermi level the density of states, per eV and atom and averaged over about 0.1 eV, is highest (0.62) at the upper end of that range. Within 1.5 eV of the Fermi level it is lowest (0.041) at −0.90 eV."]}, "run_times": {"this_property": ["Our DFT code, r²SCAN single point with density of states (12 atoms, 6×6×6 k-mesh, 1,210-point k-mesh for the density of states): 47 s on 16 vCPUs (AMD EPYC)."]}}